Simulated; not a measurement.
{"formula": "Cs3AuGe4", "space_group": "Pmmn", "property": "Seebeck coefficient against doping and temperature", "of": {"carriers": "electrons"}, "method": {"name": "Boltzmann equation at a constant relaxation time, on HSE06's bands with spin–orbit coupling, as our own script fitted them to its levels and r²SCAN's", "program": "The DFT code and BoltzTraP2 26.3.1", "known_error": "In our tests on 16 doped crystals with gaps under 1 eV in r²SCAN, it missed 66 measured coefficients by 20 μV/K in the median, and nine in ten by under 70. Our checks add no k-points between the lines that a note describes, so a value can occasionally be off by several times what they show, above all where many bands cross near an edge, as in a supercell."}, "notes": ["Each mass is that of one parabolic band with as many electrons and the same conductivity or Seebeck coefficient.", "The values without an axis are for grains of all orientations side by side.", "While one sign of carrier conducts, the coefficient depends on how the relaxation time changes with energy, and not on its length. The second set of values has scattering in proportion to the density of states, which in doped crystals missed measurements by more, nearly always falling short, and sometimes had the wrong sign.", "The highest power factor is sought among the dopings of 10¹⁷ to 10²¹ per cm³ that give the coefficient the carriers' own sign, and leave the Fermi level within 0.5 eV of the gap.", "Doping only moves the Fermi level in the static crystal's bands, which is crude at 10²¹ per cm³. Phonon drag and polarons are left out, and whether the crystal can be so doped or so heated isn't calculated.", "The remaining notes are on the crystal's structure and ground state.", "In an intermetallic compound, boride, carbide or silicide of a transition metal, the gap in r²SCAN can be too wide as well as too narrow.", "With spin–orbit coupling a gap in r²SCAN is usually too narrow, so it needn't be nearer the real one than the gap without."], "caution": "Some of these results are doubtful; see the notes after them.", "structure": {"origin_choice": 2, "cell": {"a": 7.268, "b": 13.158, "c": 6.162}, "sites": [["Cs", "2a", 0.25, 0.25, 0.0675], ["Cs", "4e", 0.25, 0.0159, 0.6572], ["Au", "2b", 0.25, 0.75, 0.8027], ["Ge", "4e", 0.25, 0.6461, 0.1658], ["Ge", "4f", 0.5636, 0.25, 0.564]], "relaxed_in": "r²SCAN", "starting_structure": "a measured one from the Crystallography Open Database"}, "values": {"net_doping_per_cm3": [1e+18, 1e+19, 1e+20, 1e+21], "seebeck_coefficient_microvolt_per_K": {"300 K": [-502, -306, -129, -28], "600 K": [-588, -391, -200, -58], "900 K": [-620, -441, -247, -89]}, "seebeck_coefficient_with_scattering_by_density_of_states_microvolt_per_K": {"300 K": [-454, -259, -90, 18], "600 K": [-540, -343, -156, -13], "900 K": [-582, -391, -198, -39]}, "seebeck_coefficient_by_axis_microvolt_per_K": {"a": {"300 K": [-512, -316, -140, 1], "600 K": [-595, -397, -203, -19], "900 K": [-626, -433, -235, -51]}, "b": {"300 K": [-484, -287, -102, -36], "600 K": [-554, -356, -164, -66], "900 K": [-606, -410, -218, -93]}, "c": {"300 K": [-502, -307, -131, -38], "600 K": [-594, -396, -207, -71], "900 K": [-619, -451, -258, -101]}}, "conductivity_over_relaxation_time_1e18_per_ohm_m_s": {"300 K": [0.046, 0.45, 4.4, 30], "600 K": [0.042, 0.42, 4.0, 29], "900 K": [0.038, 0.37, 3.6, 27]}, "conductivity_over_relaxation_time_by_axis_1e18_per_ohm_m_s": {"a": {"300 K": [0.034, 0.34, 3.5, 23], "600 K": [0.034, 0.34, 3.4, 20], "900 K": [0.031, 0.31, 3.0, 18]}, "b": {"300 K": [0.024, 0.24, 2.0, 7.3], "600 K": [0.018, 0.18, 1.5, 7.4], "900 K": [0.014, 0.13, 1.2, 7.4]}, "c": {"300 K": [0.078, 0.78, 7.6, 61], "600 K": [0.073, 0.73, 7.1, 59], "900 K": [0.07, 0.68, 6.7, 56]}}, "undoped_seebeck_coefficient_microvolt_per_K": {"600 K": 101, "900 K": 103}, "undoped_seebeck_coefficient_with_scattering_by_density_of_states_microvolt_per_K": {"600 K": -525, "900 K": -328}, "undoped_seebeck_coefficient_by_axis_microvolt_per_K": {"a": {"600 K": -553, "900 K": -482}, "b": {"600 K": -1130, "900 K": -770}, "c": {"600 K": 368, "900 K": 289}}, "undoped_conductivity_over_relaxation_time_1e18_per_ohm_m_s": {"600 K": 8.4e-05, "900 K": 0.0079}, "undoped_conductivity_over_relaxation_time_by_axis_1e18_per_ohm_m_s": {"a": {"600 K": 4.5e-05, "900 K": 0.0038}, "b": {"600 K": 1.7e-05, "900 K": 0.0014}, "c": {"600 K": 0.00019, "900 K": 0.018}}, "undoped_carriers_of_each_sign_per_cm3": {"600 K": 960000000000000.0, "900 K": 9.9e+16}, "fermi_level_above_the_conduction_band_bottom_eV": {"300 K": [-0.09, -0.02, 0.06, 0.3], "600 K": [-0.23, -0.11, 0.03, 0.28], "900 K": [-0.39, -0.22, -0.02, 0.27]}, "conductivity_mass_in_electron_masses": {"300 K": [0.62, 0.62, 0.64, 0.93], "600 K": [0.67, 0.68, 0.7, 0.98], "900 K": [0.75, 0.75, 0.78, 1.0]}, "seebeck_mass_in_electron_masses": {"300 K": [1.1, 1.1, 1.1, 0.94], "600 K": [1.0, 1.0, 1.0, 0.98], "900 K": [1.0, 1.0, 1.0, 1.0]}, "highest_power_factor_over_relaxation_time_1e10_W_per_m_K2_s": {"300 K": 7.3, "600 K": 17, "900 K": 27}, "doping_at_that_power_factor_per_cm3": {"300 K": 9e+19, "600 K": 2e+20, "900 K": 3e+20}, "seebeck_coefficient_at_that_power_factor_microvolt_per_K": {"300 K": -139, "600 K": -156, "900 K": -161}, "gap_of_these_bands_eV": 1.24}, "ground_state": {"method": "r²SCAN", "program": "dft", "energy_above_hull_meV_per_atom": 0, "magnetic_order": "none"}, "notes_on_the_results": {"notes": ["The bands are r²SCAN's, corrected by a fit to HSE06's own levels at 35 k-points. Near the edges the fit misses a point that is left out of it by about 2 meV, on average.", "The bands have a gap of 1.24 eV, against a gap of 0.99 eV in r²SCAN with spin–orbit coupling.", "The sums count the calculated bands' states within 1.2 eV of the band edges, with BoltzTraP2's limit on the Fermi function's argument (fd._FD_XMAX) set to 60. For the second set, our script finds the mean squared velocity at each energy in bins of 0.005 meV, on up to eight randomly shifted k-meshes.", "BoltzTraP2 interpolated the bands from 851 k-points that symmetry leaves distinct, and misses further points near the edges by about 1 meV. The crystal's lattice planes lie up to 13.2 Å apart, so each k-point near a band edge was put on a line of 16 across the zone, at right angles to those planes. As a check, the sums were repeated with lines of half as many, and with a Fourier series that is smoother from one line to the next, each time with other random shifts. That changes the given tables of Seebeck coefficients and conductivities by 2% or less, with a coefficient's size taken as at least 86 μV/K and at most 500.", "The undoped crystal's own electrons and holes change the coefficient by 10 μV/K or more up to 10¹⁸ per cm³ at 900 K, and the second set's often at heavier doping and lower temperature too. Those values hang on the gap, and on giving electrons and holes the same relaxation time.", "The undoped values hang on the gap, and the coefficient above all on the assumption that electrons and holes have the same relaxation time. At 600 and 900 K the two sets disagree even in its sign, so the bands alone don't settle it. At 600 and 900 K they hold only for a perfect crystal, since a real one's defects can outnumber so few carriers. At 300 K so few carriers cross the gap that they aren't given."]}, "run_times": {"this_property": ["r²SCAN+SOC single point with band energies, 11 runs (16 atoms, 18 k-points): from 23 s (bands at 5 k-points) to 2.0 min (bands at 63 k-points) on 16 vCPUs, summing to 10 min.", "Gaussian-process model of a hybrid's correction to the bands, 3 runs: 1 to 3 s each on 4 vCPUs (AMD EPYC), summing to 6 s.", "HSE06+SOC single point with band energies, 4 runs (16 atoms, 8 k-points, light settings): from 84 s to 3.1 min (both of those: bands at 9 k-points) on 32 vCPUs, summing to 9.2 min.", "r²SCAN+SOC single point with band energies, 7 runs (16 atoms, 18 k-points): from 94 s to 5.2 min (both of those: bands at 75 k-points) on 16 vCPUs (Intel Xeon), summing to 24 min.", "BoltzTraP2, band interpolation and Boltzmann transport, 3 runs (16 atoms, 14 bands): from 15 s (470 irreducible k-points) to 30 s (851 irreducible k-points) on 4 vCPUs (Intel Xeon), summing to 60 s.", "Together these used 14 vCPU-hours."]}}